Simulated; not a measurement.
{"formula": "YSc2Ni2", "space_group": "P4/mbm", "property": "electric field gradients and quadrupole couplings", "method": {"name": "r²SCAN", "program": "our DFT code", "known_error": "In our tests on 74 crystals, 83 quadrupole couplings of various elements lay typically 10% from the measured ones, and within 25% four times in five, though small ones can be far off."}, "notes": ["The gradients are for atoms at rest. Vzz is the tensor's principal value of largest size. A coupling is the size of eQVzz/h, for the isotope's tabulated quadrupole moment Q (Stone, IAEA, INDC(NDS)-0833, 2021).", "The gradient at Ni is less sure than the known error says. In our repeats of gradients over 0.3 × 10²¹ V/m² that passed our other checks, our DFT code's and VASP's sizes differed by over a quarter at 17 of 48 sites of Ni and 12 of 44 of Ir, against 4% of all others."], "caution": "Some of these results are doubtful; see the notes after them.", "structure": {"cell": {"a": 7.18, "c": 3.711}, "sites": [["Y", "2a", 0, 0, 0], ["Sc", "4h", 0.1564, 0.6564, 0.5], ["Ni", "4g", 0.3752, 0.8752, 0]], "relaxed_in": "r²SCAN", "starting_structure": "a calculated one from the Alexandria database"}, "values": {"sites": {"Y": {"Vzz_1e21_V_per_m2": 3.43, "asymmetry": 0.0}, "Sc": {"Vzz_1e21_V_per_m2": 3.47, "asymmetry": 0.57, "Vzz_axis": "at right angles to c", "isotope": "45Sc", "quadrupole_coupling_size_MHz": 18.5, "highest_NQR_line_MHz": 3.82}, "Ni": {"Vzz_1e21_V_per_m2": -4.85, "asymmetry": 0.79, "isotope": "61Ni", "quadrupole_coupling_size_MHz": 19.0, "highest_NQR_line_MHz": 10.4}}}, "ground_state": {"method": "r²SCAN", "program": "our DFT code", "energy_above_hull_meV_per_atom": 109, "magnetic_order": "none"}, "notes_on_the_results": {"notes": ["At Y and Ni, a coarser mesh of k-points may change the gradient by up to a quarter, or by 0.04 × 10²¹ V/m² where it is small."]}, "run_times": {"this_property": ["Our DFT code, r²SCAN single point with electric field gradients (10 atoms, 2,106 k-points): 17 s on 16 vCPUs (AMD EPYC).", "Our DFT code, r²SCAN single point with electric field gradients (10 atoms, 980 k-points): 45 s on 4 vCPUs (Intel Xeon).", "Together these used 7.5 vCPU-minutes."]}}